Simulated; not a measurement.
{"formula": "SnIrTe", "space_group": "P2_1/c", "property": "orbital make-up of the electronic states", "method": {"name": "r²SCAN, with Löwdin's projections of the states", "program": "our DFT code", "known_error": "In our tests on 61 crystals, our DFT code and VASP agreed within 0.05 eV on a centre and 1 point on a share nine times in ten, but another choice of orbitals often changes a share by 10 to 60% of itself, and typically moves a centre by 0.1 eV, or by 0.3 for an early metal's d and 0.7 for a metal's p."}, "notes": ["Our DFT code projects the states on free atoms' orbitals, made orthogonal by Löwdin's method, and our own script averages over energy, so counts and shares are approximate.", "A shell's centre is the mean energy of the middle 80% of its filled states, over all its element's atoms, and its marks are the means around their 10% and 90% points. Its count includes its share of the bonds, so a formally empty shell has one too.", "Energies are from the valence-band top, and states are counted down to −12 eV, or −17 for Sn 5s, Sn 5p, Te 5s and Te 5p. A shell may have gaps between its marks, so its centre is a mean and needn't be a level. Weight in a distant band can pull a mark far out, and the centre too.", "The shares of the highest filled and the lowest empty state are means over any states that are degenerate with them. Those within 0.3 eV can differ, since a flatter band nearby can outweigh that state.", "The rest of the states lies in shells that aren't named, such as most elements' outer s, or in no orbital, as between the atoms. Most metals' empty p shells aren't projected on, so their neighbours' counts and shares take in part of that weight.", "These states are calculated without spin–orbit coupling, which would split Ir 5d, Sn 5p and Te 5p."], "caution": "The crystal's structure or ground state is in some doubt; see the notes after the results.", "values": {"filled_shells": {"Sn 5s": {"electrons_per_atom": 1.5, "centre_eV": -7.29, "lower_mark_eV": -9.2, "upper_mark_eV": -3.0}, "Sn 5p": {"electrons_per_atom": 2.5, "centre_eV": -3.24, "lower_mark_eV": null, "upper_mark_eV": -0.8}, "Ir 5d": {"electrons_per_atom": 8.1, "centre_eV": -2.77, "lower_mark_eV": -5.1, "upper_mark_eV": -1.2}, "Te 5s": {"electrons_per_atom": 1.8, "centre_eV": -11.93, "lower_mark_eV": -12.9, "upper_mark_eV": -7.2}, "Te 5p": {"electrons_per_atom": 4.1, "centre_eV": -3.71, "lower_mark_eV": -6.5, "upper_mark_eV": -0.9}}, "shares_within_0.3_eV_of_the_valence_band_top_percent": {"Te 5p": 37, "Sn 5p": 35, "Ir 5d": 21, "Sn 5s": 2, "Te 5s": 1, "the rest": 5}, "shares_within_0.3_eV_of_the_conduction_band_bottom_percent": {"Ir 5d": 46, "Sn 5p": 20, "Te 5p": 16, "Te 5s": 6, "Sn 5s": 5, "the rest": 6}, "shares_of_the_highest_filled_state_percent": {"Sn 5p": 46, "Te 5p": 25, "Ir 5d": 21, "Sn 5s": 2, "the rest": 6}, "shares_of_the_lowest_empty_state_percent": {"Ir 5d": 51, "Sn 5p": 23, "Te 5s": 9, "Te 5p": 8, "Sn 5s": 2, "the rest": 6}}, "structure": {"cell": {"a": 6.692, "b": 6.634, "c": 6.822, "beta": 115.48}, "sites": [["Sn", "4e", 0.1516, 0.1512, 0.3328], ["Ir", "4e", 0.2343, 0.5025, 0.2126], ["Te", "4e", 0.3449, 0.6271, 0.6254]], "relaxed_in": "r²SCAN", "starting_structure": "a calculated one from the Alexandria database"}, "ground_state": {"method": "r²SCAN", "program": "our DFT code", "energy_above_hull_meV_per_atom": 2, "magnetic_order": "none"}, "notes_on_the_results": {"notes": ["Part of Sn 5p lies far down, among the s bands, which pull its lower mark down to −8.1 eV, so that isn't given as a value.", "The remaining notes are on the crystal's structure and ground state.", "Without spin–orbit coupling, a narrow gap in r²SCAN of a compound of Sb, Te, Hg or Tl can be too wide as well as too narrow."]}, "run_times": {"this_property": ["Our DFT code, r²SCAN single point with density of states (12 atoms, 5×5×5 k-mesh, 9×9×9 k-mesh for the density of states): 42 s on 16 vCPUs (AMD EPYC)."]}}